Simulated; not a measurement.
{"formula": "K2CaPbF6", "space_group": "P2_1/c", "property": "relaxed structure and formation energy", "method": {"name": "r²SCAN", "program": "dft", "known_error": "On oxides and halides in our tests, it missed measured formation enthalpies by 0.07 eV per atom and volumes by 1% on average. Its competing phases and elements may have used any of our builds. Put on one zero, their energies agreed within 0.13 meV per atom in nine of ten, but about one magnetic run in fifty ended in another state."}, "notes": ["A learned potential took the relaxation's first steps, and DFT finished it. No distortion of lower symmetry was looked for, except any that an order of spins or orbitals brings, so the crystal may be unstable against one.", "The values with spin–orbit coupling rest on a further run, with no atom moved. All the others leave it out. In our tests on four compounds of Pb, formation energies lay 0.12 eV per atom below measured enthalpies on average without the coupling, and 0.03 below with it.", "The hull is built from a list of measured and predicted phases of these elements, in the same method. Most of those were relaxed by a learned potential and then loosely by DFT, which in a few left the potential's cell as it was.", "Without spin–orbit coupling, which lowers free atoms of Tl, Pb, Bi and Po, the cohesive energy is too high.", "A label such as F1 counts that element's sites, in the structure's order.", "The formation energy is relative to bcc K, fcc Ca, fcc Pb and F₂ molecules.", "Our list of phases has no other structure of this formula, so none was compared.", "Without spin–orbit coupling, the gap in r²SCAN of a halide of Tl or Pb is typically about 10% too narrow.", "With spin–orbit coupling a gap in r²SCAN is usually too narrow, so it needn't be nearer the real one than the gap without."], "values": {"formation_energy_eV_per_atom": -3.196, "energy_above_hull_meV_per_atom": 20, "cohesive_energy_eV_per_atom": 4.38, "band_gap_eV": 5.52, "gap_is_direct": false, "least_direct_gap_eV": 5.54, "density_g_per_cm3": 4.05, "volume_Å3_per_atom": 18.0, "magnetic_order": "none", "formation_energy_with_spin_orbit_eV_per_atom": -3.159, "band_gap_with_spin_orbit_eV": 4.91, "least_direct_gap_with_spin_orbit_eV": 4.93, "dimensions_of_bonding": 3, "is_polar": false, "nearest_neighbours_Å": {"Ca–F": 2.25, "Pb–F": 2.43, "K–F": 2.64}, "neighbours": {"K": "8 F at 2.64 to 3.24 Å [1 more F at 3.76 Å]", "Ca": "6 F (4 at 2.25 and 2 at 2.26 Å) [CaF₆ octahedron]", "Pb": "6 F (2 at 2.43, 2 at 2.44 and 2 at 2.45 Å) [PbF₆ octahedron, angles 86 to 94°]", "F1": "1 Ca at 2.26 Å, 1 Pb at 2.45 Å and 3 K (1 at 2.65, 1 at 2.89 and 1 at 3.24 Å)", "F2": "1 Ca at 2.25 Å, 1 Pb at 2.43 Å and 3 K (1 at 2.65, 1 at 2.91 and 1 at 3.22 Å)", "F3": "1 Ca at 2.25 Å, 1 Pb at 2.44 Å and 2 K at 2.64 and 2.70 Å"}, "shortest_distances_of_other_pairs_Å": {"K–Pb": 3.65, "K–Ca": 3.65}, "lowest_mixture_of_other_formulas": [{"formula": "KPbF3", "space_group": "R-3", "share_of_atoms": 0.5, "formation_energy_eV_per_atom": -2.714, "structure_is_from": "our own calculations"}, {"formula": "CaF2", "space_group": "Fm-3m", "share_of_atoms": 0.3, "formation_energy_eV_per_atom": -4.245, "structure_is_from": "the Materials Project"}, {"formula": "KF", "space_group": "Fm-3m", "share_of_atoms": 0.2, "formation_energy_eV_per_atom": -2.929, "structure_is_from": "the Materials Project"}], "energy_above_that_mixture_meV_per_atom": 20}, "structure": {"cell": {"a": 6.252, "b": 6.467, "c": 10.866, "beta": 124.96}, "sites": [["K", "4e", 0.2327, 0.053, 0.7501], ["Ca", "2a", 0, 0, 0], ["Pb", "2d", 0.5, 0, 0.5], ["F", "4e", 0.1297, 0.2164, 0.4385], ["F", "4e", 0.2299, 0.6953, 0.4437], ["F", "4e", 0.3476, 0.0474, 0.2384]], "relaxed_in": "r²SCAN", "before_relaxation": {"source": "a calculated one from the Alexandria database", "space_group": "P2_1/c", "cell": {"a": 6.345, "b": 6.544, "c": 11.048, "beta": 124.91}, "sites": [["K", "4e", 0.2359, 0.0493, 0.7503], ["Ca", "2a", 0, 0, 0], ["Pb", "2d", 0.5, 0, 0.5], ["F", "4e", 0.1322, 0.2149, 0.4416], ["F", "4e", 0.2342, 0.6942, 0.4464], ["F", "4e", 0.3435, 0.0453, 0.2389]]}}, "notes_on_the_results": {"notes": ["Through its 6 F, Ca shares corners with 6 Pb. Through its 6 F, Pb shares corners with 6 Ca. That count leaves out K.", "No moments survive from a start with parallel spins.", "The band gap is indirect, from the zone-boundary point k = (0, 0.5, 0.5) to the zone-boundary point k = (0.5, 0, 0). The least direct gap lies at the zone-boundary point k = (0.5, 0, 0). Here k is in the reciprocal axes of the conventional cell."]}, "run_times": {"relaxation_and_ground_state": ["The learned potential PET-MAD, first guess at the structure, which DFT may not use (20 atoms): 12 s on 4 vCPUs (Intel Xeon).", "r²SCAN single point, 2 runs (20 atoms, 24 k-points): 6 s and 22 s (spin-polarised) on 4 vCPUs.", "r²SCAN single point (20 atoms, 120 k-points): 7 s on 16 vCPUs (Intel Xeon).", "r²SCAN relaxation (20 atoms, 24 k-points, 4 steps): 5 s on 16 vCPUs (AMD EPYC).", "r²SCAN single point with band energies, 2 runs (20 atoms, 24 k-points): 8 s (bands at 30 k-points) and 25 s (bands at 86 k-points) on 16 vCPUs.", "r²SCAN single point with band energies (20 atoms, 24 k-points, bands at 10 k-points): 8 s on 4 vCPUs (AMD EPYC).", "r²SCAN+SOC single point with band energies, 2 runs (20 atoms, 24 k-points): 14 s (bands at 12 k-points) and 22 s (with a search for the band edges over many further k-points) on 16 vCPUs (Intel Xeon).", "Together these used 25 vCPU-minutes."]}}